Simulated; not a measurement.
{"material": "amorphous C₄₆H₃₂Si₂₂ at 2.333 g/cm³", "nominal_atomic_percent": {"C": 46.0, "H": 32.0, "Si": 22.0}, "how_its_cells_were_made": "Learned potentials (NEPs) cooled 6 melts of about 130 atoms (starting temperature 3700 to 4000 K) at 8.1 to 8.8 K/ps, at the stated density. Of several coolings of each, the amorphous one of lowest energy was annealed by the learned potential PET-MAD. The amorphous ones were 6 from the NEP fitted to PBEsol. VASP, in r²SCAN+rVV10 without spin, then relaxed each glass's atoms at 0 K. Springs hindered gas molecules from forming while it was hot. The density is an input. So fast a quench leaves far more dangling bonds than a real film has, and the composition may really crystallise or unmix.", "cell": "Number 3 of 6. One cell's values scatter about the glass's.", "atoms_in_the_cell": {"C": 60, "H": 42, "Si": 29}, "structure": {"method": "A learned potential's quench, last relaxed in r²SCAN+rVV10 by our DFT code.", "cubic_cell_side_angstrom": 10.394, "positions_angstrom": {"C": [[9.95, 7.32, 1.63], [0.84, 2.99, 7.42], [6.41, 0.86, 4.78], [2.22, 8.18, 1.3], [10.07, 5.89, 2.11], [10.08, 3.45, 4.56], [8.23, 0.35, 1.14], [8.19, 3.04, 6.58], [9.54, 7.91, 5.47], [2.2, 2.96, 2.91], [5.68, 1.34, 7.8], [6.1, 9.61, 10.14], [1.87, 5.87, 8.65], [3.33, 7.91, 0.27], [5.24, 6.17, 9.51], [10.23, 10.22, 4.67], [10.37, 8.71, 4.41], [9.65, 10.18, 1.42], [7.23, 5.27, 7.99], [8.2, 1.39, 9.25], [1.07, 5.5, 2.63], [5.73, 6.46, 0.57], [7.61, 9.56, 0.37], [9.85, 8.26, 6.95], [0.66, 6.61, 9.4], [3.44, 1.78, 5.51], [1.07, 8.41, 7.01], [5.87, 5.07, 8.66], [8.53, 0.21, 8.75], [4.36, 0.89, 2.89], [8.17, 6.23, 8.7], [10.07, 9.59, 0.02], [1.47, 8.21, 4.41], [5.79, 8.7, 2.42], [0.23, 9.59, 7.1], [3.95, 9.31, 7.65], [7.77, 4.35, 10.27], [9.77, 6.41, 5.25], [0.16, 0.28, 6.07], [2.33, 4.64, 5.49], [4.47, 6.33, 6.42], [3.39, 3.51, 8.15], [1.86, 7.77, 5.9], [8.7, 9.4, 9.66], [7.22, 6.76, 0.58], [0.57, 3.83, 0.08], [5.89, 4.6, 3.26], [3.01, 1.01, 9.71], [6.95, 6.01, 5.1], [8.2, 5.82, 10.21], [5.48, 3.68, 5.86], [8.18, 1.62, 0.31], [4.95, 3.94, 4.35], [6.34, 5.94, 3.89], [3.75, 6.37, 3.2], [4.96, 8.54, 4.99], [6.99, 4.09, 8.98], [3.42, 4.75, 0.72], [6.85, 8.66, 7.25], [10.2, 5.6, 6.49]], "H": [[8.87, 5.99, 4.8], [0.23, 9.99, 8.11], [9.83, 1.02, 6.4], [2.27, 9.22, 1.66], [7.31, 9.3, 6.49], [9.16, 3.32, 2.03], [1.64, 2.02, 2.83], [3.47, 0.49, 2.4], [7.08, 4.24, 0.73], [9.2, 0.12, 4.43], [8.12, 2.34, 5.75], [7.71, 0.55, 2.09], [1.47, 8.17, 7.99], [0.13, 6.29, 4.47], [7.23, 2.12, 0.55], [3.24, 9.16, 8.46], [9.21, 5.55, 2.69], [3.89, 3.94, 0.14], [7.23, 7.54, 10.2], [8.53, 0.09, 7.67], [0.56, 2.04, 7.87], [5.09, 2.56, 10.15], [3.39, 0.14, 10.24], [1.13, 0.78, 6.1], [5.04, 1.13, 2.06], [8.49, 8.13, 5.27], [3.1, 8.55, 9.82], [6.73, 3.97, 2.93], [10.34, 0.59, 1.71], [10.04, 2.39, 4.3], [5.64, 0.11, 0.19], [0.47, 0.37, 3.95], [2.99, 0.79, 5.42], [5.44, 7.09, 8.93], [3.56, 10.21, 7.15], [2.5, 1.64, 0.05], [9.22, 3.91, 4.08], [0.27, 10.35, 9.9], [6.81, 1.62, 4.1], [7.26, 0.46, 5.34], [2.26, 0.67, 8.99], [2.08, 9.1, 4.2]], "Si": [[2.52, 3.05, 6.55], [7.54, 8.2, 1.8], [1.61, 3.98, 8.86], [3.87, 5.38, 4.8], [1.66, 5.96, 6.61], [4.64, 4.68, 7.35], [9.85, 6.49, 8.01], [4.73, 5.39, 1.87], [1.26, 4.2, 3.98], [3.77, 2.46, 3.78], [3.37, 6.16, 9.84], [5.28, 1.81, 6.04], [7.25, 2.45, 8.11], [5.1, 8.28, 0.76], [9.21, 3.18, 0.55], [9.91, 3.73, 6.39], [10.01, 5.66, 0.3], [6.06, 7.39, 6.07], [3.7, 8.04, 6.28], [9.51, 8.68, 2.69], [4.33, 2.11, 8.94], [7.13, 4.53, 6.24], [2.07, 7.07, 2.87], [0.62, 8.0, 0.37], [8.19, 8.11, 8.36], [5.19, 7.42, 3.54], [5.41, 9.98, 3.8], [1.85, 4.16, 1.48], [5.69, 9.85, 8.25]]}}, "density": {"method": "It's an input.", "g_per_cm3": 2.33}, "pressure": {"method": "The static pressure at that density, in r²SCAN+rVV10 by our DFT code.", "known_error": "It was within 1.5 GPa of VASP's in 19 films. It depends on the quench, and isn't a prediction of a deposited film's stress.", "gpa": 2.1}, "thermal_conductivity": {"method": "Calculated by the harmonic theory of Allen and Feldman, in r²SCAN+rVV10 without spin, by our plane-wave PAW DFT code. That relaxed the cell's atoms again at its volume, to 0.003 eV/Å, and found its force constants by perturbation theory, at 500 eV and the k-point (¼, ¼, ¼). They were interpolated to 4×4×4 wavevectors, with the long-ranged forces of the Born charges. A mode's diffusivity sums its couplings to the others by the heat flux, and we gave that sum's delta function a Gaussian's standard deviation of 1.9 meV, which is four spacings of the lower half of the modes. The modes have Bose–Einstein statistics, and the structure is frozen at every temperature. Anharmonicity, the long free paths of sound waves, any electrons' heat and a film's interfaces are left out.", "known_error": "It failed its check, and can read far too low. For 17 films of silicon nitride, silicon and carbon at room temperature, it gave a median 0.7 of the measured value, and 0.4 to 1.0 for eight in ten. It told them apart no better than one constant does. Hydrogenated silicon came out at a third of the measured value, and a bulk diamond-like carbon at under a tenth. Three carbon films read 0.8 to 1.5 at room temperature, and 0.4 to 0.9 at 100 K.", "cautions": ["Some of these results are doubtful; see the notes after them."], "at_300_k_w_per_m_k": 0.906, "along_x_y_and_z_at_300_k_w_per_m_k": [0.89, 0.833, 0.996], "by_temperature_w_per_m_k": {"100 K": 0.366, "150 K": 0.568, "200 K": 0.717, "250 K": 0.826, "300 K": 0.906, "400 K": 1.01, "500 K": 1.07, "600 K": 1.11}, "notes_on_the_results": {"cautions": ["In this cell, halving or doubling the Gaussian changes the value at 100 K by 19%."]}}, "dielectric_response": {"method": "Perturbation theory in r²SCAN+rVV10 by our DFT code, on a shifted 2×2×2 mesh, with the ions' part from the harmonic modes at Γ. One soft mode can dominate that part in a cell.", "known_error": "These weren't checked against measurements, and defect levels in a quenched cell's gap can inflate them. In 16 cells the electronic constant was a median 7% above that of a method in VASP, and the static one 11%.", "electronic_dielectric_constant": 5.37, "static_dielectric_constant": 7.5, "mean_born_charges_e": {"C": -1.14, "H": -0.04, "Si": 2.41}}, "run_times": ["r²SCAN+rVV10 relaxation, perturbation theory with a field and Allen–Feldman sums in our DFT code (131 atoms): 628 s on 16 vCPUs (AMD EPYC)."]}